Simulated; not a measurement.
{"formula": "PdBe4Al", "space_group": "F-43m", "property": "Bader charges", "method": {"name": "r²SCAN, with Bader's analysis of the density", "program": "our DFT code", "known_error": "In our tests on over 100 crystals, our DFT code's and VASP's mean charges of an element differed by 0.01 e in the median, and by about 0.3 e at most, in perchlorates, where our DFT code's match a calculation with all the electrons."}, "notes": ["A Bader charge is not an oxidation state: in a salt it's usually smaller, and in an alloy it also counts how the atoms share the space.", "Our own script averages the atoms' charges, and gives any maximum of the density on a bond between two like atoms of a non-metal or metalloid to those atoms.", "Electrons between the atoms, as in an electride, count as an atom's unless the density has a maximum there."], "structure": {"cell": {"a": 6.188}, "sites": [["Pd", "4a", 0, 0, 0], ["Be", "16e", 0.6256, 0.6256, 0.6256], ["Al", "4c", 0.25, 0.25, 0.25]], "relaxed_in": "r²SCAN", "starting_structure": "a calculated one from the Open Quantum Materials Database"}, "values": {"mean_charges_e": {"Pd": -2.56, "Be": 1.29, "Al": 1.52}, "mean_basin_volumes_Å3": {"Pd": 23.6, "Be": 3.1, "Al": 7.6}, "electrons_outside_the_atoms_per_formula_unit": 4.13}, "ground_state": {"method": "r²SCAN", "program": "our DFT code", "energy_above_hull_meV_per_atom": 0, "magnetic_order": "none"}, "notes_on_the_results": {"notes": ["The density has maxima away from the nuclei, whose 4.13 electrons per formula unit belong to no atom.", "The basins leave out 26% of the cell, where the density is under 0.001 electrons per bohr³ or belongs to no atom."]}, "run_times": {"this_property": ["Our DFT code, r²SCAN single point with Bader charges (6 atoms, 11×11×11 k-mesh): 82 s on 4 vCPUs (Intel Xeon)."]}}